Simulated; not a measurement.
{"formula": "Ba4AlGe3", "space_group": "Pmm2", "property": "Bader charges", "method": {"name": "r²SCAN, with Bader's analysis of the density", "program": "our DFT code", "known_error": "In our tests on over 100 crystals, our DFT code's and VASP's mean charges of an element differed by 0.01 e in the median, and by about 0.3 e at most, in perchlorates, where our DFT code's match a calculation with all the electrons."}, "notes": ["Sites are numbered by element in the order of the structure's list, and are given only where an element's atoms differ by 0.05 e or more.", "A Bader charge is not an oxidation state: in a salt it's usually smaller, and in an alloy it also counts how the atoms share the space.", "Our own script averages the atoms' charges, and gives any maximum of the density on a bond between two like atoms of a non-metal or metalloid to those atoms.", "Electrons between the atoms, as in an electride, count as an atom's unless the density has a maximum there."], "caution": "The crystal's structure or ground state is in some doubt; see the notes after the results.", "structure": {"cell": {"a": 4.347, "b": 5.09, "c": 12.365}, "sites": [["Ba", "1a", 0, 0, 0], ["Ba", "1b", 0, 0.5, 0.4833], ["Ba", "1c", 0.5, 0, 0.2649], ["Ba", "1d", 0.5, 0.5, 0.7707], ["Al", "1a", 0, 0, 0.6827], ["Ge", "1b", 0, 0.5, 0.1942], ["Ge", "1c", 0.5, 0, 0.5625], ["Ge", "1d", 0.5, 0.5, 0.0699]], "relaxed_in": "r²SCAN", "starting_structure": "a calculated one from the Alexandria database"}, "values": {"mean_charges_e": {"Ba": 1.13, "Al": -0.18, "Ge": -1.44}, "charges_of_unlike_sites_e": {"Ba1": 1.14, "Ba2": 1.15, "Ba3": 1.14, "Ba4": 1.07, "Ge1": -1.15, "Ge2": -2.05, "Ge3": -1.13}, "mean_basin_volumes_Å3": {"Ba": 32.2, "Al": 31.9, "Ge": 37.6}}, "ground_state": {"method": "r²SCAN", "program": "our DFT code", "energy_above_hull_meV_per_atom": 33, "magnetic_order": "ferromagnetic", "kind_of_order_is_decided_in_this_method": false}, "notes_on_the_results": {"notes": ["The remaining notes are on the crystal's structure and ground state.", "The magnetic order is undecided, since no order with opposed spins was tried. DFT often gives a metal weak moments that the real one lacks, so this one's may not be real."]}, "run_times": {"this_property": ["Our DFT code, r²SCAN single point with Bader charges, 2 runs (8 atoms, 324 k-points, spin-polarised): 39 to 64 s each on 16 vCPUs (AMD EPYC)."]}}